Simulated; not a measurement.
{"subject": "Segregation of F as an interstitial to the metastable form of the coincidence interface of IrAl(110) with O-terminated α-quartz SiO2(0001)", "series": ["Guests as interstitials at the metastable form of the coincidence interface of IrAl(110) with O-terminated α-quartz SiO2(0001), in which the guest changes", "F as an interstitial at the interfaces of IrAl (CsCl type), in which the other material or the faces that meet changes"], "method": "Plane-wave PAW r²SCAN, at a cutoff of 570 eV, with no spin–orbit coupling, zero-point energy or entropy. The periodic cell has 228 sites and one guest for every 1.27 nm² of the interface, 8.5 Å from its images. Its size is fixed, and its second interface, whose atoms are held, is 12.9 Å away across the IrAl. The learned potential PET-MAD proposed forms at the interface from 66 starts. r²SCAN relaxed 6 of those forms, mostly the likeliest to be lowest. The perfect crystal, in a cell of 128 sites, was searched likewise. Throughout, the perfect crystal included, the guest is an added atom. It may prefer another sort of site, which isn't compared here. A guest beside a vacancy wasn't tried, and a large one may lie lower there. Nor was it tried on the sites of the SiO2 or inside that, where it may lie lower. Relaxations ran to 0.015 eV/Å, looser than the program's default, on 3 k-points with a Gaussian smearing of 0.25 eV. Each energy is a single point on 19 k-points, at a smearing of 0.15 eV, with a search for lower electronic states, extrapolated to no smearing. In those the program solves a few k-points and interpolates to the rest, which isn't its default, and the search's trials take a coarser mesh. The other cells' meshes are about as dense. The other methods are such single points on r²SCAN's lowest structures, scaled to their own volume of IrAl: PBEsol (510 eV, lengths × 0.9984) and RPBE (510 eV, lengths × 1.0128). Neighbours are an element's atoms up to 1.25 times as far as its nearest. A segregation energy is a form's energy less that of the guest's lowest form in the perfect crystal, so a negative one means that the interface binds it. The perfect crystal's lowest form was also relaxed in r²SCAN in a cell of 432 sites. That changes its lowest energy by -0.21 eV in r²SCAN, and the segregation energies count from there. PBEsol and RPBE take r²SCAN's change. Whether the guest would dissolve or precipitate isn't tested.", "known_errors": "In our tests on 6 cases at interfaces, twice the area moved the lowest segregation energy by 0.04 eV on average (8% of the mean size, and at most 0.11 eV), and the change in the work of separation by 0.07 eV on average (8% of the mean size, and at most 0.18 eV). Harder searches on other potentials found a form over 0.05 eV lower, in the bulk or at the interface, in none of 20 random cases, and on the faces in 4 of 20. None of those tests had a compound wire or SiO2. An added guest in a conducting compound has many forms. Perfect IrAl is barely stable against vacancies, and in r²SCAN slightly unstable. ", "lab_check": "Too few measurements could be compared to pass or fail our segregation energies at interfaces. Against the only one, a loosely measured enthalpy at Al's interface with Al₂O₃, r²SCAN bound the guest too weakly, by 57% of the measured size.", "clean_interface": {"method": "r²SCAN", "surface_cells_of_wire_and_partner": [10, 6], "angle_between_their_shortest_lattice_vectors_deg": 0.0, "wire_strain_percent": 0, "partner_principal_strains_percent": [1.4, -0.6], "wire_thickness_A": 12.9, "partner_thickness_A": 11.5, "wire_atoms_in_a_full_layer": 20, "wire_atoms_added_at_the_interface": 6, "wires_outer_layers": [{"atoms": 6, "spacing_from_the_partners_first_layer_A": 0.52}, {"atoms": 20, "spacing_from_the_partners_first_layer_A": 2.44}], "pairs_across_the_interface": {"Al-O": {"shortest_A": 1.7, "within_2.24_A": {"pairs_per_nm2": 13.4, "mean_A": 1.83}}, "Al-Si": {"shortest_A": 3.05}, "Ir-O": {"shortest_A": 2.27, "within_2.48_A": {"pairs_per_nm2": 0.8, "mean_A": 2.27}}, "Ir-Si": {"shortest_A": 3.68}}, "work_of_separation_J_m2": 6.34, "parted_face": "The faces keep the interface's own arrangement or number of atoms, so they aren't both perfect.", "work_of_adhesion_against_a_perfect_face_J_m2": 5.12, "work_of_parting_one_layer_within_the_wire_J_m2": 3.81, "bonds_that_the_partners_bare_face_formed_A": {"O-O": [1.61, 1.61, 1.61, 1.61, 1.62, 1.62]}, "partner": "Every layer of it has distorted, by 0.19 to 0.88 Å.", "found_by": "learned potentials' searches over translations and the number of the wire's formula units, with the lowest forms relaxed in r²SCAN. The orientation and termination were chosen, and the interface was kept sharp.", "antisites": "The clean interface already has Ir on sites of the crystal's Al (1.3 to 1.4 Å from the plane). Sites here are named by their atoms in the clean cell. So a guest or vacancy in such an atom's place is really on the other sublattice, and its binding includes that antisite's removal, while the other element in its place restores the crystal's order."}, "doubts": ["Some of these results are doubtful; see the notes after them."], "in_the_perfect_crystal": [{"form": "interstitial", "r²SCAN": {"nearest_site_of_the_clean_cell_A": 1.54, "guest_to_neighbours_A": {"Al": [1.78, 1.78], "Ir": [2.22, 2.22, 2.57, 2.57]}, "guest_Voronoi_volume_A3": 9.9, "largest_move_of_the_host_A": 0.35, "guest_Bader_charge_e": -0.99}}], "at_the_interface": [{"form": "interstitial, 0.6 Å from the plane, towards the SiO2", "such_places_per_nm2": 0.79, "r²SCAN": {"nearest_site_of_the_clean_cell_A": 2.12, "guest_to_neighbours_A": {"Al": [1.78, 1.91]}, "guest_Voronoi_volume_A3": 15.3, "largest_move_of_the_host_A": 1.38, "guest_Bader_charge_e": -0.96, "segregation_energy_eV": -5.74}}, {"form": "interstitial, 0.5 Å from the plane, towards the SiO2", "such_places_per_nm2": 0.79, "r²SCAN": {"nearest_site_of_the_clean_cell_A": 1.71, "guest_to_neighbours_A": {"Al": [1.84, 1.85], "O": [2.52, 2.8, 3.08]}, "guest_Voronoi_volume_A3": 17.0, "largest_move_of_the_host_A": 0.8, "guest_Bader_charge_e": -0.95, "segregation_energy_eV": -5.65}}, {"form": "interstitial, 0.5 Å from the plane, towards the SiO2", "such_places_per_nm2": 0.79, "r²SCAN": {"nearest_site_of_the_clean_cell_A": 2.17, "guest_to_neighbours_A": {"Al": [1.78, 1.93]}, "guest_Voronoi_volume_A3": 14.4, "largest_move_of_the_host_A": 1.1, "guest_Bader_charge_e": -0.96, "segregation_energy_eV": -5.63}}, {"form": "interstitial, 0.9 Å from the plane, towards the SiO2", "such_places_per_nm2": 0.79, "r²SCAN": {"nearest_site_of_the_clean_cell_A": 2.08, "guest_to_neighbours_A": {"Al": [1.84, 1.92], "O": [2.54, 2.54, 2.55, 2.72, 2.91, 2.92]}, "guest_Voronoi_volume_A3": 12.7, "largest_move_of_the_host_A": 0.27, "guest_Bader_charge_e": -0.94, "segregation_energy_eV": -5.61}}, {"form": "interstitial, 0.6 Å from the plane, towards the SiO2", "such_places_per_nm2": 0.79, "r²SCAN": {"nearest_site_of_the_clean_cell_A": 1.59, "guest_to_neighbours_A": {"Al": [1.74], "Ir": [2.34]}, "guest_Voronoi_volume_A3": 17.1, "largest_move_of_the_host_A": 0.49, "guest_Bader_charge_e": -0.85, "segregation_energy_eV": -5.55}}, {"form": "interstitial, 0.4 Å from the plane, towards the SiO2", "such_places_per_nm2": 0.79, "r²SCAN": {"nearest_site_of_the_clean_cell_A": 2.07, "guest_to_neighbours_A": {"Al": [1.87, 1.88], "O": [2.52, 2.67, 2.77, 3.02]}, "guest_Voronoi_volume_A3": 15.4, "largest_move_of_the_host_A": 0.45, "guest_Bader_charge_e": -0.96, "segregation_energy_eV": -5.41}}], "lowest_form": {"segregation_energy_eV": {"r²SCAN": -5.74, "PBEsol": -5.39, "RPBE": -5.28}, "agreement": "The methods agree on the sign. In r²SCAN, PBEsol and RPBE the interface binds the guest. They span 0.46 eV, or 8% of the largest."}, "cohesion": {"method": "The cell is parted between its two materials by 13 Å of vacuum, with a dipole correction, and relaxed. The change in the work of separation is the guest's energy on the faces less that in its lowest form at the interface (Rice and Wang's measure), so a positive one strengthens it and a negative one embrittles it. This is ideal brittle parting, with no plasticity, and it matters only as far as the guest gathers there. r²SCAN relaxed 5 of the potential's forms on the faces. The two materials stay joined at the cell's second interface.", "lab_check": "This sort missed its lab check, of the sign of a guest's effect on adhesion. With the guest in the lowest form that counted on either face, r²SCAN (in some cases r²SCAN+rVV10) had the right sign in 12 of 13 cases where it lowers a measured adhesion, and in 6 of 11 where it raises one (3 of 11 before we found values on oxides' faces unsound, and stopped counting them). With the guest kept on the wire's face those were 9 of 13 and 9 of 11. Most of the measurements are loose, and a bare face can be far more reactive than a real one.", "doubts": ["The bare oxygen-rich face is far more reactive than a real one, and the lowest way of pairing its oxygens wasn't searched for.", "Some of these results are doubtful; see the notes after them."], "with_the_guest_on_the_face_of_the_wire": {"form": "added, 1.6 Å beyond the outermost plane of the face of IrAl", "r²SCAN": {"guest_to_neighbours_A": {"Al": [1.65]}, "largest_move_of_the_host_A": 0.05, "guest_Bader_charge_e": -0.9, "change_in_work_function_eV": 0.37, "segregation_energy_eV": -7.26}, "change_in_work_of_separation_eV_per_guest": {"r²SCAN": -1.52, "PBEsol": -1.62, "RPBE": -1.72}, "at_this_coverage": {"r²SCAN": {"J_m2": -0.19, "percent_of_the_clean_work": -3.0}}, "agreement": "The methods agree on the sign. In r²SCAN, PBEsol and RPBE it lowers the work of this parting, which may not be the easiest. They span 0.20 eV, or 12% of the largest."}, "with_the_guest_on_the_face_of_the_other_material": "No value is given. That parting may be the easier one.", "notes_on_the_results": {"doubts": ["In r²SCAN, on the faces, the cell without the guest is magnetic, which may be an artefact.", "The clean IrAl parts more easily within itself, so this isn't where the joint would break, and its own atoms may also gain by staying on the other face.", "So its faces are metastable, and the value of a guest that disturbs them is unsure by up to about 3.0 eV."]}}, "structure": {"about": "The lowest form at the interface, relaxed in r²SCAN, in Å, from the guest outwards. The interface is normal to z.", "cell": [[0.0, 8.467, 0.0], [-14.968, 0.0, 0.0], [-0.596, -0.987, 24.381]], "atoms": "F 0.00 0.00 0.00; Al -1.38 1.13 0.02; Al 0.33 -0.26 -1.86; O 1.32 -1.84 1.41; O -2.66 -0.10 0.22; O 1.28 0.71 2.28; Si 2.17 -0.50 1.71; Al 1.06 -2.74 0.01; O -1.36 2.28 1.28; O 2.95 0.02 0.37; Ir -1.38 1.72 -2.30; Ir 1.64 1.94 -2.30; Al -3.04 -0.30 -1.65; Ir -1.37 -2.31 -2.31; Al 3.18 1.65 -0.28; O -2.21 -1.22 2.61; Ir 3.09 -0.33 -1.92; Ir 1.54 -2.51 -2.28; Si -3.38 -0.65 1.63; Si 1.05 1.87 3.38; Si -0.58 3.62 1.65; Al -0.10 3.84 -1.65; O 0.09 -4.21 0.26; O 0.65 3.26 2.65; O 3.26 -0.90 2.84; Si -1.63 -2.52 3.39; Ir -1.34 -0.30 -4.35; O 3.52 2.72 1.01; O -0.13 1.40 4.38; Ir 1.65 -0.32 -4.28; O -0.18 -2.21 4.04; O -1.51 -3.72 2.31; Al 0.14 1.80 -4.32; O -4.04 0.66 2.30; O -4.46 -1.73 1.22; Al 0.10 -2.43 -4.31; O -2.66 2.12 4.04; Ir -2.82 3.94 -2.10; O 2.42 2.14 4.18; Ir -4.40 1.89 -2.28; Si 3.60 -2.39 3.36; Ir 4.60 1.85 -2.32; Al -2.89 1.78 -4.31; Ir -4.33 -2.45 -2.32; Al 3.12 3.98 -2.17; O 3.78 -3.40 2.11; Si -1.55 1.61 5.10; Al 3.12 1.82 -4.31; Si -4.10 1.88 3.36; Al -2.84 -2.41 -4.32; Ir 4.64 -2.45 -2.27; O 2.39 -2.91 4.32; Si 0.97 -2.73 5.05; Al 3.12 -2.44 -4.31; Ir -1.36 3.90 -4.34; Al -5.73 -1.92 0.04; O -2.65 -2.96 4.57; Ir -5.77 -0.29 -1.91; Ir 1.60 3.93 -4.37; O -1.99 0.21 5.77; Si 4.58 3.77 1.57; O -4.55 3.24 2.58; Ir -4.37 -0.31 -4.33; O 5.89 -1.66 1.32; Ir 4.59 -0.31 -4.28; Al 5.87 -2.51 -0.15; Al 0.13 -0.32 -6.39; Si 3.43 1.55 5.29; O 2.94 0.12 5.81; Al 6.17 -0.23 -2.13; O 1.10 -1.66 6.26; Al -6.52 1.08 0.01; O 6.15 0.70 2.40; Ir -1.35 1.80 -6.45; O -5.65 -3.89 0.28; Ir 1.63 1.78 -6.44; O 4.98 -2.27 4.18; O 4.90 1.39 4.65; O 5.46 3.19 2.80; O -6.84 -0.44 0.94; O -1.43 2.72 6.27; Al -2.85 -0.32 -6.38; O -5.13 1.46 4.55; Ir -1.35 -2.45 -6.45; O -6.54 2.32 1.21; O 5.62 -4.25 0.35; O 0.57 -4.15 5.70; Ir 1.63 -2.43 -6.44; Si -5.84 3.69 1.67; Al 3.13 -0.32 -6.38; Si 5.96 1.84 3.52; O -5.20 -2.43 4.29; Al -5.81 3.98 -1.50; Si 1.96 -0.49 6.94; Si -4.03 -2.71 5.36; Si 6.91 -0.67 2.03; Al 6.02 3.74 -1.48; Ir -4.35 3.92 -4.30; Ir 4.64 3.93 -4.34; Al -5.86 1.82 -4.27; Al 0.14 3.91 -6.42; Si -2.88 -0.37 6.98; O -3.92 -1.44 6.36; O 1.00 0.64 7.55; Al -5.88 -2.44 -4.24; Al 6.14 1.82 -4.29; O 3.45 2.55 6.56; Al 6.14 -2.44 -4.25; Si -0.39 3.79 6.89; Ir -7.35 1.92 -2.23; Ir -4.35 1.80 -6.42; Al -2.86 3.91 -6.38; Ir -7.42 -2.50 -2.10; Al 3.13 3.92 -6.38; Ir 4.64 1.79 -6.42; Ir -4.35 -2.44 -6.42; O -6.73 -3.77 2.59; Si -6.69 -2.69 3.79; O -7.33 -1.28 3.33; Ir 4.63 -2.44 -6.41; O -1.18 -3.44 7.51; O -1.98 -1.08 8.11; Si 5.86 -2.71 5.45; Ir -7.34 -0.32 -4.32; O -3.70 0.84 7.65; Si -6.54 1.64 5.32; O -4.42 -4.02 6.23; Ir -1.35 -0.32 -8.52; Al -5.83 -0.32 -6.38; O 0.45 3.11 8.08; Ir 1.65 -0.34 -8.52; O 2.88 -1.05 8.15; Al 0.16 1.80 -8.57; O 7.36 2.14 4.24; Al 6.12 -0.32 -6.36; Al 0.14 -2.44 -8.57; O 5.14 -3.96 6.14; O 5.97 -1.47 6.48; Si 0.66 1.66 8.76; Si 4.23 3.79 7.23; Al -2.85 1.79 -8.56; Si -1.82 -2.57 8.71; O 3.19 -3.65 7.90; Al 3.13 1.80 -8.54; O -7.05 0.29 6.06; Al -2.84 -2.43 -8.55; Ir -7.36 3.94 -4.30; Al 3.15 -2.44 -8.54; O 7.34 -3.20 5.00; Ir -1.34 3.89 -8.52; Al -5.86 3.92 -6.35; Ir 1.64 3.92 -8.52; O -6.42 2.76 6.47; Ir -4.33 -0.32 -8.49; Ir 4.64 -0.32 -8.48; Al 6.15 3.92 -6.37; O -0.58 1.15 9.62; Si 3.10 -2.42 8.96; O 5.94 0.75 7.83; Si -5.49 3.81 7.24; Si 6.92 -0.36 7.15; Si -4.34 1.59 8.93; Ir 7.63 1.79 -6.41; O 1.92 1.83 9.80; O -4.76 3.07 8.46; O -3.20 -3.20 9.19; Ir 7.63 -2.43 -6.41; Ir -4.35 3.92 -8.50; O -0.87 -2.49 10.04; O 5.23 3.25 8.39; Ir 4.64 3.91 -8.48; Al -5.82 1.80 -8.52; O 1.92 -2.68 10.04; Al -5.84 -2.43 -8.54; Al 6.14 1.80 -8.53; Al 0.19 -0.33 -10.66; Al 6.14 -2.43 -8.52; O -6.49 -3.53 7.87; Si 5.69 1.84 8.98; Ir -1.34 1.78 -10.64; O -3.32 1.76 10.20; Ir 1.65 1.79 -10.61; Ir -1.32 -2.45 -10.61; O -7.18 -1.07 8.32; Ir 1.65 -2.46 -10.64; O -5.57 0.75 9.52; O 4.48 -2.33 9.83; Al -2.81 -0.36 -10.70; Al 3.16 -0.32 -10.62; O 4.57 1.38 10.13; Al -0.48 0.90 11.36; Al 0.16 3.89 -10.72; Al 2.81 0.89 11.02; Ir 7.63 -0.32 -8.48; Si -6.75 -2.45 9.00; Ir -4.32 1.78 -10.61; Al -2.85 3.92 -10.58; Ir -4.35 -2.41 -10.60; Ir 4.64 1.79 -10.60; Al 3.17 3.89 -10.62; O -5.51 -2.50 10.10; Ir 4.65 -2.44 -10.58; Ir 1.19 -1.08 11.78; Al -3.79 -3.24 10.81; Ir -1.82 -1.25 11.73; Al -0.39 -3.52 11.43; Ir 7.64 3.91 -8.47; Al -5.84 -0.31 -10.57; Al -3.40 0.68 11.62; Ir 1.18 2.97 11.74; Al 6.16 -0.34 -10.60; O 7.05 1.99 9.86; Al 2.53 -3.39 11.58; Ir -2.08 3.12 11.79; Ir 4.10 -1.21 11.81; O 7.09 -2.90 10.13; Al 5.51 -3.28 11.01; Al -5.81 3.90 -10.65; Al -6.67 1.00 10.85; Al 6.15 3.92 -10.57; Ir -5.05 -1.16 11.80; Ir 4.15 3.15 11.80; Al 5.53 0.83 11.67; Ir -4.86 3.12 11.80; Ir 7.65 1.81 -10.55; Ir 7.64 -2.45 -10.60; Al -6.50 -3.44 11.55; Ir 7.09 -1.07 11.83; Ir 6.99 3.04 11.81"}, "notes_on_the_results": {"doubts": ["The clean interface is only metastable. ", "In r²SCAN, at the interface, the cell without the guest is magnetic, which may be an artefact."]}, "run_times": ["relaxations with the learned potential PET-MAD, which propose the guest's sites, 3 runs (128 to 228 atoms): 137 to 959 s each on 16 vCPUs (AMD EPYC).", "r²SCAN relaxation, 5 runs (128 to 129 atoms): 102 to 458 s each on 8 vCPUs (AMD EPYC).", "r²SCAN single point, with a search for lower electronic states, in the DFT code, 12 runs (128 to 229 atoms): 34 to 249 s each on one H200.", "r²SCAN single point, with a search for lower electronic states, in the DFT code, 2 runs (128 to 129 atoms): 322 to 432 s each on 16 vCPUs (AMD EPYC).", "PBEsol stresses of the perfect crystal, for its lattice, in the DFT code (2 atoms): 8 s on 16 vCPUs (AMD EPYC).", "PBEsol single point, with a search for lower electronic states, in the DFT code, 2 runs (128 to 129 atoms): 127 to 143 s each on 16 vCPUs (AMD EPYC).", "RPBE stresses of the perfect crystal, for its lattice, in the DFT code (2 atoms): 8 s on 16 vCPUs (AMD EPYC).", "RPBE single point, with a search for lower electronic states, in the DFT code (129 atoms): 150 s on 16 vCPUs (AMD EPYC).", "RPBE single point, with a search for lower electronic states, in the DFT code, 6 runs (128 to 229 atoms): 27 to 88 s each on one H200.", "r²SCAN relaxation, 11 runs (228 to 229 atoms): 18 to 34 s each on one H200.", "r²SCAN relaxation, 10 runs (228 to 229 atoms): 222 to 909 s each on 16 vCPUs (AMD EPYC, Intel Xeon).", "PBEsol single point, with a search for lower electronic states, in the DFT code, 5 runs (228 to 229 atoms): 28 to 55 s each on one H200.", "r²SCAN single point, with a search for lower electronic states, in the DFT code, 3 runs (129 to 433 atoms): 47 to 105 s each on one H100.", "r²SCAN relaxation (433 atoms): 24 s on one H100."]}